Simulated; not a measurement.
{"formula": "Cs2AgCuCl4", "space_group": "Fddd", "property": "refractive index and optical absorption", "method": {"name": "r²SCAN+rVV10 by independent particles, moved to HSE06's gap, without excitons, local fields, phonons or spin–orbit coupling", "program": "dft", "known_error": "In our tests on 54 crystals with direct gaps over 1.2 eV, it missed the refractive index measured below the gap by 3% on average, while Abbe numbers were about a quarter too high, and absorption near the edge was often only half the measured."}, "notes": ["The onsets share the error of HSE06's gap. In our tests on 80 compounds of Cu or Ag, HSE06 missed the measured gap by 0.35 eV on average, and was usually too narrow.", "The remaining notes are on the crystal's structure and ground state.", "r²SCAN binds monovalent Cu in halides too weakly against divalent Cu and the metal, by 0.3 to 0.5 eV for each Cu atom in our tests against measurement. So it makes the real CuCl, CuBr and CuI unstable, and halides with less Cu too stable.", "r²SCAN+rVV10 puts Cu's and Ag's filled d levels too high, so such a compound's gap is typically 1 to 2 eV too narrow, and can close."], "structure": {"origin_choice": 2, "cell": {"a": 5.609, "b": 13.975, "c": 24.323}, "sites": [["Cs", "16g", 0.125, 0.125, 0.3007], ["Ag", "8a", 0.125, 0.125, 0.125], ["Cu", "8b", 0.125, 0.125, 0.625], ["Cl", "32h", 0.0991, 0.2679, 0.819]], "relaxed_in": "r²SCAN+rVV10", "starting_structure": "a calculated one from the Alexandria database"}, "values": {"refractive_index_at_long_wavelengths": 1.72, "electronic_permittivity": 2.97, "refractive_index_at_589_nm": 1.75, "refractive_index_at_589_nm_by_polarisation": {"along a": 1.77, "along b": 1.75, "along c": 1.73}, "birefringence_at_long_wavelengths": 0.035, "birefringence_at_589_nm": 0.036, "abbe_number": 39, "onset_of_direct_absorption_at_1_per_μm_eV": 4.04, "onset_above_band_gap_eV": 0.39, "onset_of_direct_absorption_at_10_per_μm_eV": 5.75, "direct_absorption_at_589_nm_per_μm": 0, "efficiency_of_an_ideal_solar_cell_0.5_μm_thick_by_direct_absorption_percent": 0.1}, "ground_state": {"method": "r²SCAN+rVV10", "program": "dft", "energy_above_hull_meV_per_atom": 47, "magnetic_order": "none"}, "notes_on_the_results": {"notes": ["Every transition is moved up by 1.44 eV, which makes the least direct gap 3.70 eV, as in HSE06. The band gap in HSE06 is 3.65 eV, and without phonons nothing is absorbed between the two.", "The transition across r²SCAN+rVV10's least direct gap, at Γ, is weak: its Kane energy 2|p|²/m is 0.13 eV, as a mean over polarisations (0.39 along a, 0.00 along b and 0.00 along c). That is summed over the 2 transitions within about 0.03 eV of the lowest. The first transition at that point whose mean Kane energy is 1 eV or more lies 2.95 eV higher.", "Direct absorption that is under 1 per μm, but can still matter in a thick piece, begins at the least direct gap of 3.70 eV.", "Some polarisation reaches 1 per μm at 3.94 eV, and at 4.17 eV all of them do, a spread of 0.23 eV. By axis, it is first reached at 4.04 eV along a, 4.16 eV along b and 3.94 eV along c.", "Up to 11 eV, the mean ε₂, smoothed by 0.1 eV, has peaks of 0.27 at 5.2 eV and 4.4 at 9.5 eV."]}, "run_times": {"this_property": ["HSE06 single point with band energies (16 atoms, 30 k-points, bands at 4 k-points): 33 s on 32 vCPUs (Intel Xeon).", "r²SCAN+rVV10 single point with independent-particle optics (16 atoms, 40 k-points, 168 bands, k·p interpolation between the k-points): 82 s on 4 vCPUs (Intel Xeon).", "r²SCAN+rVV10 single point with independent-particle optics (16 atoms, 40 k-points, 1 k-point for the optics, 31 empty bands): 58 s on 4 vCPUs (Intel Xeon).", "Together these used 27 vCPU-minutes."]}}